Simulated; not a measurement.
{"formula": "Mn2AmCmO6", "space_group": "Pmn2_1", "property": "orbital make-up of the electronic states", "method": {"name": "r²SCAN+U (U = 1.7 eV on Mn), with Löwdin's projections of the states", "program": "our DFT code", "known_error": "In our tests on eleven compounds of Cr to Ni, VASP's U, which acts on other orbitals than our DFT code's, gave the d states 1 to 9 points more of the valence edge, in one made the lowest empty state another band's, and moved the d states' centre up by up to 0.4 eV and the anion's p down by up to 0.6 in the five where those were compared, while another choice of orbitals often changes a share by 10 to 60% of itself."}, "notes": ["Our DFT code projects the states on free atoms' orbitals, made orthogonal by Löwdin's method, and our own script averages over energy, so counts and shares are approximate.", "A shell's centre is the mean energy of the middle 80% of its filled states, over all its element's atoms, and its marks are the means around their 10% and 90% points. Its count includes its share of the bonds, so a formally empty shell has one too.", "What a shell has below the lowest energy that is counted, as in the 2s bands of N, O and F, is left out, so its count can be short.", "Energies are from the Fermi level, and states are counted down to −12 eV. A shell may have gaps between its marks, so its centre is a mean and needn't be a level. Weight in a distant band can pull a mark far out, and the centre too.", "The U lowers the filled states of the shell that it acts on and raises the empty ones, so these figures depend on its size.", "In reality the 5f states of Am and Cm are much changed by spin–orbit coupling and by correlation, which are left out, so their figures are only a rough guide.", "Densities of states are of both spins, and are converged to about 5%, except beside narrow peaks and in dips. Those at the Fermi level are averaged over about 0.1 eV, so beside a steep edge they take in its tail.", "The rest of the states lies in shells that aren't named, such as most elements' outer s, or in no orbital, as between the atoms. Most metals' empty p shells aren't projected on, so their neighbours' counts and shares take in part of that weight.", "The d shells of Am and Cm are wide enough to take in part of the neighbours' states, so their weight in the filled states and at the Fermi level can be too high.", "The remaining notes are on the crystal's structure and ground state.", "Nearly all the compounds of Am and Cm from which the hull is built are copies of like elements' compounds, so a missing competing phase is likelier than usual.", "A partly filled 5f shell has several states in r²SCAN, and a calculation can end in one that is up to 0.1 eV per atom above the lowest, with another gap and another ranking of the magnetic orders. In our tests against measurement, r²SCAN bound trivalent americium too weakly, by about 0.8 eV for each Am atom, and tetravalent by 0.4. So it can make americium divalent where it really isn't.", "The ground state's moments on americium are the spins alone, without the orbital moments that spin–orbit coupling brings. In trivalent americium, the usual kind, the orbital moment cancels the spin, so americium may really have no moment.", "r²SCAN puts the filled 5f levels of americium too high and the empty ones too low, which can close a gap, and then makes its magnetic order unreliable.", "r²SCAN+U can choose the wrong magnetic order, or give one to a crystal that really has none."], "caution": "The crystal's structure or ground state is in some doubt; see the notes after the results.", "values": {"filled_shells": {"Mn 3d": {"electrons_per_atom": 4.9, "centre_eV": -4.51, "lower_mark_eV": -6.5, "upper_mark_eV": -1.8}, "Am 6d": {"electrons_per_atom": 1.2, "centre_eV": -4.72, "lower_mark_eV": -6.4, "upper_mark_eV": -2.4}, "Am 5f": {"electrons_per_atom": 6.2, "centre_eV": -0.76, "lower_mark_eV": -2.6, "upper_mark_eV": -0.3}, "Cm 6d": {"electrons_per_atom": 1.2, "centre_eV": -4.62, "lower_mark_eV": -6.4, "upper_mark_eV": -2.4}, "Cm 5f": {"electrons_per_atom": 7.1, "centre_eV": -2.12, "lower_mark_eV": -3.5, "upper_mark_eV": -1.6}, "O 2p": {"electrons_per_atom": 4.9, "centre_eV": -4.14, "lower_mark_eV": -6.2, "upper_mark_eV": -2.1}}, "states_at_the_fermi_level_per_eV_per_atom": 0.032, "mean_states_per_eV_per_atom_in_ranges_from_the_fermi_level": {"−1.5 to 0 eV": 0.53, "−0.3 to 0 eV": 0.41, "0 to 0.3 eV": 0.033, "0 to 1.5 eV": 0.15}, "shares_at_the_fermi_level_percent": {"Am 5f": 62, "O 2p": 16, "Mn 3d": 16, "Am 6d": 1, "Cm 5f": 1, "the rest": 4}, "states_at_the_fermi_level_per_eV_per_atom_of_its_element": {"Mn 3d": 0.025, "Am 6d": 0.004, "Am 5f": 0.2, "Cm 6d": 0.001, "Cm 5f": 0.003, "O 2p": 0.008}}, "structure": {"cell": {"a": 7.534, "b": 5.879, "c": 5.403}, "sites": [["Mn", "4b", 0.2498, 0.2475, 0], ["Am", "2a", 0, 0.8192, 0.0105], ["Cm", "2a", 0, 0.3263, 0.4855], ["O", "2a", 0, 0.2244, 0.906], ["O", "2a", 0, 0.7235, 0.5933], ["O", "4b", 0.2043, 0.5727, 0.2103], ["O", "4b", 0.2055, 0.0739, 0.2941]], "relaxed_in": "r²SCAN+U (U = 1.7 eV on Mn)", "starting_structure": "a guess, made by putting other elements into another crystal's structure, with its cell estimated from like compounds, by learned potentials and a fit to DFT's volumes"}, "ground_state": {"method": "r²SCAN+U", "program": "our DFT code", "energy_above_hull_meV_per_atom": 9, "magnetic_order": "ferrimagnetic", "kind_of_order_is_decided_in_this_method": false}, "notes_on_the_results": {"notes": ["Within 1.5 eV of the Fermi level the density of states, per eV and atom and averaged over about 0.1 eV, is highest (1.03) at −0.35 eV. It stays above half of that from −0.47 to −0.18 eV. Within 1.5 eV of the Fermi level it is lowest (0.025) at +0.05 eV.", "The remaining notes are on the crystal's structure and ground state.", "The electrons with a U may settle in several states, and this is the lowest that a search found in this cell.", "The crystal comes out as a metal with its U, which suits insulators: a U favours moments, and an order of charges or orbitals that would open a gap can be missed.", "Spin–orbit coupling takes the ground state's density of states at the Fermi level from 0.03 to 0.24 per eV per atom."]}, "run_times": {"this_property": ["Our DFT code, r²SCAN+U single point with density of states (20 atoms, 210 k-points, 1,188-point k-mesh for the density of states, spin-polarised): 6.0 min on 16 vCPUs (Intel Xeon)."]}}